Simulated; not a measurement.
{"series": "Loss of NHtBu from Ti(NHtBu)Z3 as a radical, in the gas", "what_changes": "the ligand Z, which stays", "about": "These values are gathered from the members' own records, and the series may have further members that aren't given here. A pair of members is compared in the methods that have both. The methods disagree on it if two put it in opposite orders, each by more than any stated margin, and it's otherwise too close to tell if one is within that margin. Signs are counted likewise. A percentage is null where the mean size is within the margin. Agreement between methods doesn't show that they're right.", "quantities": [{"quantity": "the reaction's enthalpy at 298 K, in kJ/mol", "methods_and_checks": ["Single points, in Gaussian bases, on PBE0-D3(BJ) structures, with shared vibrational and spin–orbit terms. CCSD(T) is in a triple-zeta basis, with MP2's correction to quadruple zeta. A member may never have been made. The check that follows covers only the members that are marked as within it. On 30 measured transition metals' bond enthalpies (nearly all to F, Cl or methyl, and none of them to Zr or Hf), ωB97M-V is off by a mean of 18 kJ/mol (4.8%), and passes the marks that were set beforehand."], "members": [{"member": "TiCl3(NHtBu) (Z = Cl)", "note": "ωB97M-V's reaction energy is 36 kJ/mol below CCSD(T)'s 351 (both electronic), so the main value is unsure.", "ωB97M-V": 304.8, "PBE0-D3(BJ)": 313.4, "r²SCAN-D4": 331.8, "ωB97M(2)": 336.4, "CCSD(T)": 340.9}, {"member": "Ti(NHtBu)4 (Z = NHtBu, tert-butylamido)", "ωB97M-V": 330.3, "PBE0-D3(BJ)": 326.7, "r²SCAN-D4": 331.4, "ωB97M(2)": 347.7}, {"member": "Ti(NHtBu)(NMe2)3 (Z = NMe2, dimethylamido)", "note": "ωB97M-V's reaction energy is 31 kJ/mol below CCSD(T)'s 387 (both electronic), so the main value is unsure.", "ωB97M-V": 346.2, "PBE0-D3(BJ)": 343.8, "r²SCAN-D4": 352.3, "ωB97M(2)": 369.8, "CCSD(T)": 377.0}, {"member": "Ti(NHtBu)(OMe)3 (Z = OMe, methoxo)", "ωB97M-V": 307.4, "PBE0-D3(BJ)": 309.2, "r²SCAN-D4": 323.8, "ωB97M(2)": 325.5, "CCSD(T)": 331.2}], "agreement": {"margin": 4.0, "all methods": {"on_each_member's_sign": {"agree": 4, "disagree": 0}, "on_each_pair's_order": {"agree": 4, "disagree": 0, "too_close_to_tell": 2}}, "PBE0-D3(BJ) against ωB97M-V": {"on_each_member's_sign": {"agree": 4, "disagree": 0}, "on_each_pair's_order": {"agree": 5, "disagree": 0, "too_close_to_tell": 1}, "mean_difference": 1.1, "mean_absolute_difference_as_percent_of_the_mean_size": 1.3, "mean_absolute_difference_in_changes_between_members_as_percent_of_their_mean_size": 27.7}, "r²SCAN-D4 against ωB97M-V": {"on_each_member's_sign": {"agree": 4, "disagree": 0}, "on_each_pair's_order": {"agree": 4, "disagree": 0, "too_close_to_tell": 2}, "mean_difference": 12.7, "mean_absolute_difference_as_percent_of_the_mean_size": 3.9, "mean_absolute_difference_in_changes_between_members_as_percent_of_their_mean_size": 59.8}, "ωB97M(2) against ωB97M-V": {"on_each_member's_sign": {"agree": 4, "disagree": 0}, "on_each_pair's_order": {"agree": 5, "disagree": 0, "too_close_to_tell": 1}, "mean_difference": 22.7, "mean_absolute_difference_as_percent_of_the_mean_size": 7.0, "mean_absolute_difference_in_changes_between_members_as_percent_of_their_mean_size": 32.7}, "CCSD(T) against ωB97M-V": {"on_each_member's_sign": {"agree": 3, "disagree": 0}, "on_each_pair's_order": {"agree": 2, "disagree": 0, "too_close_to_tell": 1}, "mean_difference": 30.2, "mean_absolute_difference_as_percent_of_the_mean_size": 9.5, "mean_absolute_difference_in_changes_between_members_as_percent_of_their_mean_size": 29.7}}}, {"quantity": "the length of the bond that breaks, in Å", "methods_and_checks": ["Relaxed in PBE0-D3(BJ), in the DFT code. On 33 measured gas-phase bond lengths, PBE0-D3(BJ) is off by a mean of 0.009 Å (0.5%), and passes the marks that were set beforehand."], "members": [{"member": "TiCl3(NHtBu) (Z = Cl)", "PBE0-D3(BJ)": 1.828}, {"member": "Ti(NHtBu)4 (Z = NHtBu, tert-butylamido)", "PBE0-D3(BJ)": 1.904}, {"member": "Ti(NHtBu)(NMe2)3 (Z = NMe2, dimethylamido)", "PBE0-D3(BJ)": 1.903}, {"member": "Ti(NHtBu)(OMe)3 (Z = OMe, methoxo)", "PBE0-D3(BJ)": 1.889}]}]}